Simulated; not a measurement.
{"formula": "Cs2NpF8", "space_group": "I4/mmm", "property": "electric field gradients and quadrupole couplings", "method": {"name": "r²SCAN+U (U = 1 eV on Np)", "program": "dft", "known_error": "In our tests on 74 crystals, none a known magnet or with a U, 83 quadrupole couplings lay typically 10% from the measured ones, but small ones can be far off, and in four salts with nearly degenerate d orbitals Fe's Mössbauer splittings were mostly 1.6 to 3 times too large."}, "notes": ["The gradients are for atoms at rest. Vzz is the tensor's principal value of largest size. A coupling is the size of eQVzz/h, for the isotope's tabulated quadrupole moment Q (Stone, IAEA, INDC(NDS)-0833, 2021).", "Spin–orbit coupling is left out, which can move the gradients at and beside Np. In our tests it moved some heavy elements' by next to nothing, and Bi's in Bi₂Se₃ by over half.", "The gradients are those of the magnetic state, whose order, uneven filling of the orbitals or slight distortion can give a site a gradient or an asymmetry that the structure's symmetry forbids. Where it makes a site's atoms differ, the largest is given. An NQR line leaves out the hyperfine field of that order, which would split it.", "The remaining notes are on the crystal's structure and ground state.", "The ground state's moments on neptunium are the spins alone, without the orbital moments that spin–orbit coupling brings. The real moments on neptunium, and their order, may be quite different, or they may vanish.", "With spin–orbit coupling a gap in r²SCAN+U is usually too narrow, so it needn't be nearer the real one than the gap without.", "r²SCAN+U can choose the wrong magnetic order, or give one to a crystal that really has none."], "caution": "The crystal's structure or ground state is in some doubt; see the notes after the results.", "values": {"sites": {"Cs": {"Vzz_1e21_V_per_m2": 3.58, "asymmetry": 0.0, "Vzz_axis": "along c", "isotope": "133Cs", "quadrupole_coupling_size_MHz": 0.297, "highest_NQR_line_MHz": 0.064}, "Np": {"Vzz_1e21_V_per_m2": null}, "F": {"Vzz_1e21_V_per_m2": 9.87, "asymmetry": 0.08}}}, "structure": {"cell": {"a": 7.063, "c": 11.176}, "sites": [["Cs", "4d", 0, 0.5, 0.25], ["Np", "2a", 0, 0, 0], ["F", "16m", 0.1733, 0.1733, 0.1091]], "relaxed_in": "r²SCAN+U (U = 1 eV on Np)", "starting_structure": "a guess, made by putting other elements into another crystal's structure, and relaxing or resizing it with learned potentials"}, "ground_state": {"method": "r²SCAN+U", "program": "dft", "energy_above_hull_meV_per_atom": 0, "magnetic_order": "ferromagnetic", "kind_of_order_is_decided_in_this_method": false}, "notes_on_the_results": {"notes": ["In 10²¹ V/m², Vzz comes out as +4.92 (asymmetry 0.00) at Np. That isn't given as a value, since the f shell may be partly filled, and this calculation can't be relied on for which of its orbitals are filled.", "The remaining notes are on the crystal's structure and ground state.", "The magnetic order is undecided, since the lowest states are too close to rank with confidence. The spins lie 7.1 Å or more apart and hardly couple, so they would be paramagnetic at all but the lowest temperatures.", "The gap depends on the order: in r²SCAN+U and on the same k-points, another state, with opposed spins and no net moment, has a gap that is 0.07 eV wider.", "The electrons with a U may settle in several states, and this is the lowest that a search found in this cell."]}, "run_times": {"this_property": ["r²SCAN+U single point with electric field gradients (11 atoms, 128 k-points, spin-polarised): 56 s on 4 vCPUs (Intel Xeon)."]}}